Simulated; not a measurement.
{"material": "amorphous Si₃N₄ on GaSb", "family": "amorphous insulators on silicon, germanium and other cubic channels", "design": {"channel": "GaSb", "host": "Si", "guest": null, "share": 0.2, "nitrogen": 1}, "what": "one periodic stack of amorphous Si₃N₄ and GaSb(001), with two interfaces", "formula": "Ga48N124Sb40Si87", "method": "A stack is periodic, with two abrupt interfaces on GaSb(001), and has no native oxide, interlayer, hydrogen or fixed charge. Both of the channel's faces end in Ga. The insulator has just enough extra anions to take the electrons of the faces' cut bonds. The insulator was melted and quenched between the faces by the learned potential PET-MAD, with every mass set to 25 u, under restraints that keep the channel whole, its back bonds free of anions, the anions apart and the film unpolarised. Then r²SCAN relaxed it for up to about eight steps at one k-point, with the channel's inner planes held, and lined up the two sides by the potentials at their atoms. The insulator's edges are medians over 4 cells of the glass alone, which PET-MAD quenched and r²SCAN relaxed. They are from PBE0 with 1/ε∞ of exact exchange, in one snapshot of PET-MAD's zero-point and 300 K vibrations. The channel's edges are HSE06's at r²SCAN's lattice, with the valence edge raised as spin–orbit coupling raises r²SCAN's. The code is our DFT code, but for the channel's lattice and spin–orbit shift and the glass's ε∞, which are VASP's.", "check_against_measurements": {"summary": "This method failed its check, against internal photoemission from one group on 12 channels and photoemission from seven groups on silicon. Between channels, a change in the insulator's conduction edge over the channel's valence edge was 0.68 eV off (root mean square), where 0.5 was allowed and predicting no change gives 0.70. A change of insulator was 0.69 eV off for electrons, against 0.64, and 0.87 for holes, against 0.92. Without silica, both were about twice as far off as predicting no change. Against internal photoemission, the conduction edges of insulators other than silica lay 0.5 eV too low on silicon, on average, and 0.5 eV too high on germanium. Barriers for holes were 0.7 eV too high on average, and Al₂O₃'s and HfO₂'s on silicon 0.9 to 2.3 eV too high. Nine of the alloy channels weren't compared, SiGe among them. The channel's gap, which the barrier for electrons subtracts, is unchecked, as are the density, the permittivity and the bonds.", "properties": {}}, "caveats": ["The potential feels no long-range field, and it sets where the ions near the interface end up, and so the interface's dipole. Melting eight pairs again in r²SCAN moved their mean barriers by up to 0.7 eV, and the standard errors leave that out.", "A stack has a gap if r²SCAN gives it over 0.3 eV at its one k-point. The others are averaged in, and the mean is unsound if they are the majority.", "By our own rule, a cell is partly crystallised if its cations' strongest Bragg peak is over half a perfect crystal's. Glassy ones have 0.15 to 0.4 of it, and some lie between.", "The hybrid's gaps of these glasses can miss those of real films by about 2 eV either way. Silica's is 9.9 eV against a measured 8.9 (Afanas'ev and Stesmans, 2000)."], "this_stack": {"electron_barrier_ev": null, "hole_barrier_ev": null, "r2scan_gap_at_one_k_point_ev": 0.02}, "mean_of_all_stacks": {"electron_barrier_ev": null, "hole_barrier_ev": null, "percent_with_a_gap": 40.0}, "partly_crystallised": false, "strongest_bragg_peak_of_the_cations": 0.133, "mean_atom_of_the_channel_faces": {"bonds_to_insulator_anions": 1.562, "bonds_to_insulator_cations": 0.375, "bonds_along_the_face": 0.0, "share_with_under_four_bonds": 0.312}, "largest_force_left_ev_angstrom": 0.098, "quench_ps": 13.8, "structure_from_learned_potential": {"lattice_angstrom": [[12.272, 0.0, 0.0], [0.0, 12.272, 0.0], [0.0, 0.0, 33.69]], "sites_fractional": [["Ga", 0.0211, 0.9777, 0.4556], ["Ga", 0.2939, 0.2503, 0.4578], ["Ga", 0.0434, 0.5014, 0.4492], ["Ga", 0.3257, 0.713, 0.4826], ["Ga", 0.5364, 0.0087, 0.4549], ["Ga", 0.7746, 0.2851, 0.4664], ["Ga", 0.4982, 0.4604, 0.461], ["Ga", 0.7793, 0.7065, 0.4425], ["Sb", 0.1445, 0.3525, 0.4104], ["Sb", 0.3917, 0.1128, 0.4093], ["Sb", 0.1477, 0.8535, 0.4131], ["Sb", 0.3886, 0.6144, 0.4166], ["Sb", 0.639, 0.3704, 0.4114], ["Sb", 0.8827, 0.1257, 0.4202], ["Sb", 0.6416, 0.8593, 0.4129], ["Sb", 0.9106, 0.6097, 0.3963], ["Ga", 0.9973, 0.2443, 0.3665], ["Ga", 0.2467, 0.9945, 0.3656], ["Ga", 0.0156, 0.767, 0.3611], ["Ga", 0.2506, 0.499, 0.3666], ["Ga", 0.5062, 0.2517, 0.3649], ["Ga", 0.7581, 0.0044, 0.368], ["Ga", 0.4999, 0.7499, 0.3664], ["Ga", 0.7507, 0.4993, 0.363], ["Sb", 0.125, 0.125, 0.3187], ["Sb", 0.375, 0.375, 0.3187], ["Sb", 0.125, 0.625, 0.3187], ["Sb", 0.375, 0.875, 0.3187], ["Sb", 0.625, 0.125, 0.3187], ["Sb", 0.875, 0.375, 0.3187], ["Sb", 0.625, 0.625, 0.3187], ["Sb", 0.875, 0.875, 0.3187], ["Ga", 0.0, 0.0, 0.2732], ["Ga", 0.25, 0.25, 0.2732], ["Ga", 0.0, 0.5, 0.2732], ["Ga", 0.25, 0.75, 0.2732], ["Ga", 0.5, 0.0, 0.2732], ["Ga", 0.75, 0.25, 0.2732], ["Ga", 0.5, 0.5, 0.2732], ["Ga", 0.75, 0.75, 0.2732], ["Sb", 0.125, 0.375, 0.2277], ["Sb", 0.375, 0.125, 0.2277], ["Sb", 0.125, 0.875, 0.2277], ["Sb", 0.375, 0.625, 0.2277], ["Sb", 0.625, 0.375, 0.2277], ["Sb", 0.875, 0.125, 0.2277], ["Sb", 0.625, 0.875, 0.2277], ["Sb", 0.875, 0.625, 0.2277], ["Ga", 0.0, 0.25, 0.1821], ["Ga", 0.25, 0.0, 0.1821], ["Ga", 0.0, 0.75, 0.1821], ["Ga", 0.25, 0.5, 0.1821], ["Ga", 0.5, 0.25, 0.1821], ["Ga", 0.75, 0.0, 0.1821], ["Ga", 0.5, 0.75, 0.1821], ["Ga", 0.75, 0.5, 0.1821], ["Sb", 0.125, 0.125, 0.1366], ["Sb", 0.375, 0.375, 0.1366], ["Sb", 0.125, 0.625, 0.1366], ["Sb", 0.375, 0.875, 0.1366], ["Sb", 0.625, 0.125, 0.1366], ["Sb", 0.875, 0.375, 0.1366], ["Sb", 0.625, 0.625, 0.1366], ["Sb", 0.875, 0.875, 0.1366], ["Ga", 0.0005, 0.9957, 0.0898], ["Ga", 0.2466, 0.2518, 0.09], ["Ga", 0.9944, 0.5072, 0.0899], ["Ga", 0.2399, 0.7562, 0.0904], ["Ga", 0.4953, 0.0038, 0.0913], ["Ga", 0.7473, 0.2555, 0.0912], ["Ga", 0.4951, 0.5064, 0.093], ["Ga", 0.7402, 0.7633, 0.0925], ["Sb", 0.1223, 0.3812, 0.0442], ["Sb", 0.3626, 0.1164, 0.0444], ["Sb", 0.1091, 0.8637, 0.0405], ["Sb", 0.3791, 0.6412, 0.0483], ["Sb", 0.6275, 0.3954, 0.0486], ["Sb", 0.8719, 0.1261, 0.0484], ["Sb", 0.6327, 0.901, 0.046], ["Sb", 0.8656, 0.6442, 0.0494], ["Ga", 0.0148, 0.2253, 0.0037], ["Ga", 0.2079, 0.0124, 0.996], ["Ga", 0.9485, 0.7604, 0.989], ["Ga", 0.2987, 0.4701, 0.0125], ["Ga", 0.5288, 0.2281, 0.0187], ["Ga", 0.729, 0.0541, 0.9938], ["Ga", 0.517, 0.7691, 0.0038], ["Ga", 0.7185, 0.5604, 0.0027], ["N", 0.5296, 0.2611, 0.775], ["N", 0.9783, 0.0363, 0.8366], ["Si", 0.8874, 0.5032, 0.6682], ["N", 0.5052, 0.284, 0.9217], ["N", 0.7705, 0.9984, 0.9427], ["Si", 0.2908, 0.9879, 0.8894], ["Si", 0.505, 0.836, 0.9101], ["Si", 0.3745, 0.1563, 0.6255], ["N", 0.4759, 0.0157, 0.7102], ["Si", 0.694, 0.4156, 0.623], ["N", 0.3607, 0.365, 0.727], ["Si", 0.7204, 0.6017, 0.5282], ["Si", 0.5648, 0.9584, 0.6795], ["Si", 0.2805, 0.4307, 0.9285], ["N", 0.0375, 0.8512, 0.7981], ["Si", 0.0417, 0.0349, 0.5528], ["N", 0.5629, 0.2761, 0.6961], ["N", 0.1391, 0.3945, 0.7586], ["Si", 0.6788, 0.9283, 0.7659], ["N", 0.2948, 0.498, 0.7935], ["N", 0.7428, 0.2989, 0.9248], ["N", 0.9756, 0.4057, 0.9199], ["Si", 0.421, 0.9036, 0.6128], ["N", 0.3829, 0.0632, 0.7842], ["Si", 0.7289, 0.7944, 0.8872], ["N", 0.8247, 0.1509, 0.7947], ["N", 0.0754, 0.7669, 0.9147], ["N", 0.1231, 0.3566, 0.6056], ["N", 0.7978, 0.9152, 0.794], ["N", 0.9826, 0.2217, 0.6319], ["N", 0.5017, 0.8606, 0.6507], ["N", 0.1272, 0.225, 0.8297], ["N", 0.7446, 0.2987, 0.648], ["Si", 0.8452, 0.0257, 0.8185], ["N", 0.7202, 0.2294, 0.516], ["Si", 0.5049, 0.3427, 0.7347], ["Si", 0.2575, 0.0644, 0.7608], ["N", 0.3798, 0.3728, 0.4751], ["N", 0.1704, 0.5155, 0.9307], ["Si", 0.4707, 0.174, 0.8896], ["Si", 0.1125, 0.9024, 0.9132], ["Si", 0.7548, 0.0285, 0.6833], ["N", 0.4272, 0.8393, 0.76], ["N", 0.5866, 0.459, 0.7391], ["Si", 0.3295, 0.8315, 0.9382], ["Si", 0.1611, 0.8915, 0.5327], ["Si", 0.9287, 0.8725, 0.681], ["N", 0.024, 0.5501, 0.4979], ["Si", 0.2648, 0.4561, 0.7464], ["Si", 0.4848, 0.7298, 0.6702], ["N", 0.5687, 0.4372, 0.6428], ["N", 0.0078, 0.9774, 0.9332], ["Si", 0.0228, 0.2706, 0.5834], ["N", 0.7933, 0.6277, 0.4872], ["Si", 0.893, 0.5277, 0.5064], ["N", 0.1222, 0.1288, 0.9819], ["Si", 0.0646, 0.3232, 0.6503], ["N", 0.0111, 0.8113, 0.6447], ["Si", 0.2073, 0.2125, 0.8764], ["Si", 0.6999, 0.7704, 0.6855], ["Si", 0.1216, 0.2607, 0.7788], ["N", 0.9658, 0.5883, 0.6367], ["Si", 0.8894, 0.6651, 0.726], ["N", 0.151, 0.3052, 0.6884], ["N", 0.5879, 0.1026, 0.5711], ["N", 0.418, 0.613, 0.6498], ["Si", 0.2679, 0.347, 0.5967], ["Si", 0.7355, 0.4609, 0.7423], ["Si", 0.2001, 0.765, 0.6058], ["N", 0.8623, 0.8355, 0.8979], ["Si", 0.3102, 0.8394, 0.7277], ["N", 0.884, 0.7002, 0.775], ["N", 0.4924, 0.691, 0.9059], ["N", 0.2752, 0.9784, 0.7188], ["N", 0.356, 0.7563, 0.6921], ["N", 0.5908, 0.4841, 0.939], ["N", 0.6355, 0.1755, 0.9854], ["Si", 0.2703, 0.2607, 0.7084], ["N", 0.8987, 0.234, 0.8689], ["N", 0.6468, 0.6905, 0.5573], ["N", 0.4779, 0.9053, 0.5651], ["N", 0.7182, 0.5137, 0.791], ["N", 0.8423, 0.9579, 0.6537], ["Si", 0.9743, 0.5448, 0.849], ["N", 0.3885, 0.4921, 0.9059], ["Si", 0.8887, 0.2842, 0.9172], ["Si", 0.8832, 0.9154, 0.9395], ["N", 0.3015, 0.4028, 0.5543], ["Si", 0.5963, 0.9765, 0.5523], ["N", 0.3173, 0.6227, 0.8491], ["Si", 0.9301, 0.5294, 0.9426], ["N", 0.2893, 0.2008, 0.5125], ["Si", 0.0503, 0.3533, 0.721], ["N", 0.4904, 0.5176, 0.5758], ["Si", 0.1035, 0.4276, 0.8978], ["Si", 0.706, 0.2598, 0.6964], ["Si", 0.1384, 0.6518, 0.9383], ["Si", 0.5911, 0.629, 0.9365], ["Si", 0.5262, 0.6206, 0.5446], ["N", 0.581, 0.0186, 0.7822], ["Si", 0.3659, 0.6291, 0.8973], ["Si", 0.7165, 0.4364, 0.9245], ["N", 0.1147, 0.6301, 0.787], ["N", 0.6702, 0.7432, 0.6384], ["N", 0.8357, 0.3982, 0.4995], ["N", 0.3709, 0.018, 0.6342], ["N", 0.1558, 0.9981, 0.7824], ["N", 0.2807, 0.2021, 0.5936], ["Si", 0.8637, 0.601, 0.6004], ["N", 0.0194, 0.6208, 0.9676], ["Si", 0.7718, 0.6126, 0.8791], ["N", 0.7702, 0.3268, 0.7361], ["Si", 0.7811, 0.2025, 0.8401], ["N", 0.8029, 0.4975, 0.9596], ["Si", 0.63, 0.1394, 0.6161], ["Si", 0.4986, 0.1367, 0.7955], ["N", 0.3358, 0.1766, 0.6768], ["Si", 0.0147, 0.1629, 0.8548], ["Si", 0.9588, 0.735, 0.8887], ["N", 0.9453, 0.9648, 0.5823], ["N", 0.5063, 0.2946, 0.5344], ["N", 0.2235, 0.1949, 0.7516], ["Si", 0.0427, 0.1143, 0.9407], ["Si", 0.4538, 0.4992, 0.6237], ["N", 0.7841, 0.143, 0.7101], ["N", 0.6831, 0.384, 0.5732], ["N", 0.9908, 0.6849, 0.8445], ["N", 0.3606, 0.3969, 0.97], ["N", 0.0481, 0.9525, 0.5091], ["Si", 0.5316, 0.7407, 0.7577], ["N", 0.4543, 0.8463, 0.9604], ["N", 0.7886, 0.5123, 0.6317], ["N", 0.9762, 0.4016, 0.6814], ["N", 0.2753, 0.8352, 0.5133], ["N", 0.2769, 0.6994, 0.934], ["Si", 0.817, 0.9929, 0.6028], ["Si", 0.8544, 0.2151, 0.75], ["N", 0.9944, 0.9261, 0.7188], ["Si", 0.4058, 0.5535, 0.8156], ["N", 0.5787, 0.0452, 0.5047], ["N", 0.3689, 0.3868, 0.6346], ["N", 0.8563, 0.7449, 0.5908], ["Si", 0.5808, 0.5198, 0.7844], ["Si", 0.6865, 0.0177, 0.8989], ["N", 0.9404, 0.2022, 0.953], ["N", 0.2127, 0.3354, 0.9003], ["Si", 0.7872, 0.3339, 0.5415], ["Si", 0.2966, 0.6403, 0.6748], ["N", 0.1686, 0.9445, 0.8679], ["Si", 0.3659, 0.3214, 0.5228], ["N", 0.7267, 0.4863, 0.8765], ["Si", 0.7767, 0.7701, 0.7977], ["N", 0.6386, 0.0526, 0.6552], ["N", 0.5938, 0.5219, 0.5134], ["Si", 0.1463, 0.6593, 0.7382], ["N", 0.7762, 0.1257, 0.6063], ["Si", 0.5949, 0.1789, 0.5284], ["Si", 0.9733, 0.8275, 0.5949], ["N", 0.5832, 0.1047, 0.9102], ["N", 0.1038, 0.8002, 0.5721], ["N", 0.2409, 0.5716, 0.7161], ["Si", 0.1995, 0.5651, 0.8224], ["N", 0.6278, 0.8871, 0.8928], ["N", 0.5057, 0.2105, 0.6241], ["N", 0.7539, 0.0681, 0.8577], ["N", 0.429, 0.7008, 0.5256], ["N", 0.3854, 0.8873, 0.8919], ["Si", 0.4637, 0.9733, 0.7585], ["N", 0.0274, 0.6576, 0.7101], ["N", 0.3269, 0.1262, 0.8875], ["N", 0.2319, 0.9356, 0.9408], ["N", 0.3263, 0.8063, 0.5959], ["N", 0.0718, 0.1731, 0.5523], ["N", 0.8873, 0.3072, 0.5757], ["Si", 0.7681, 0.4378, 0.8304], ["Si", 0.6273, 0.2184, 0.9373], ["N", 0.5787, 0.7183, 0.7088], ["Si", 0.0902, 0.9566, 0.824], ["N", 0.6806, 0.9225, 0.7106], ["N", 0.7071, 0.6819, 0.9162], ["Si", 0.2184, 0.1453, 0.5516], ["Si", 0.4726, 0.4151, 0.9351], ["Si", 0.7148, 0.7765, 0.5923], ["N", 0.9012, 0.4532, 0.8273], ["N", 0.698, 0.3128, 0.8326], ["N", 0.8356, 0.5514, 0.5536], ["Si", 0.3808, 0.8158, 0.5472], ["N", 0.9917, 0.2546, 0.7523], ["N", 0.6499, 0.793, 0.777], ["N", 0.756, 0.7176, 0.8451], ["N", 0.1856, 0.7937, 0.7403], ["Si", 0.3577, 0.0417, 0.6851], ["N", 0.1849, 0.0073, 0.5604], ["Si", 0.0885, 0.8983, 0.7517], ["Si", 0.4955, 0.3213, 0.6526], ["N", 0.4994, 0.2021, 0.8419], ["N", 0.8261, 0.5421, 0.7146], ["Si", 0.009, 0.7205, 0.7984], ["Si", 0.5579, 0.3177, 0.8209], ["Si", 0.0462, 0.6809, 0.6592], ["N", 0.0967, 0.1491, 0.8961], ["N", 0.4957, 0.6302, 0.7866], ["N", 0.908, 0.6027, 0.8979], ["N", 0.8353, 0.7657, 0.6977], ["N", 0.1068, 0.5005, 0.8544], ["Si", 0.8491, 0.2367, 0.6189], ["N", 0.1845, 0.6763, 0.6439], ["N", 0.709, 0.916, 0.5783], ["Si", 0.5636, 0.4164, 0.5498], ["N", 0.6012, 0.6535, 0.9862], ["N", 0.5095, 0.4513, 0.8221]]}, "structure_after_r2scan": {"lattice_angstrom": [[12.272, 0.0, 0.0], [0.0, 12.272, 0.0], [0.0, 0.0, 33.69]], "sites_fractional": [["Ga", 0.0172, 0.974, 0.454], ["Ga", 0.2873, 0.2469, 0.4549], ["Ga", 0.0378, 0.4986, 0.4468], ["Ga", 0.3186, 0.7101, 0.4799], ["Ga", 0.5311, 0.0025, 0.4529], ["Ga", 0.7707, 0.2771, 0.4645], ["Ga", 0.4944, 0.4565, 0.4608], ["Ga", 0.775, 0.7042, 0.4421], ["Sb", 0.1419, 0.3519, 0.4086], ["Sb", 0.3905, 0.1111, 0.4078], ["Sb", 0.1472, 0.8532, 0.4113], ["Sb", 0.3883, 0.6098, 0.4157], ["Sb", 0.6367, 0.368, 0.4111], ["Sb", 0.8823, 0.1229, 0.4192], ["Sb", 0.6389, 0.8554, 0.4123], ["Sb", 0.908, 0.6108, 0.3954], ["Ga", 0.9956, 0.2432, 0.3656], ["Ga", 0.2465, 0.9951, 0.3646], ["Ga", 0.0144, 0.7657, 0.3602], ["Ga", 0.2503, 0.499, 0.366], ["Ga", 0.5053, 0.2519, 0.3644], ["Ga", 0.756, 0.0028, 0.3677], ["Ga", 0.4975, 0.747, 0.3659], ["Ga", 0.7484, 0.4978, 0.3629], ["Sb", 0.125, 0.125, 0.3187], ["Sb", 0.375, 0.375, 0.3187], ["Sb", 0.125, 0.625, 0.3187], ["Sb", 0.375, 0.875, 0.3187], ["Sb", 0.625, 0.125, 0.3187], ["Sb", 0.875, 0.375, 0.3187], ["Sb", 0.625, 0.625, 0.3187], ["Sb", 0.875, 0.875, 0.3187], ["Ga", 0.0, 0.0, 0.2732], ["Ga", 0.25, 0.25, 0.2732], ["Ga", 0.0, 0.5, 0.2732], ["Ga", 0.25, 0.75, 0.2732], ["Ga", 0.5, 0.0, 0.2732], ["Ga", 0.75, 0.25, 0.2732], ["Ga", 0.5, 0.5, 0.2732], ["Ga", 0.75, 0.75, 0.2732], ["Sb", 0.125, 0.375, 0.2277], ["Sb", 0.375, 0.125, 0.2277], ["Sb", 0.125, 0.875, 0.2277], ["Sb", 0.375, 0.625, 0.2277], ["Sb", 0.625, 0.375, 0.2277], ["Sb", 0.875, 0.125, 0.2277], ["Sb", 0.625, 0.875, 0.2277], ["Sb", 0.875, 0.625, 0.2277], ["Ga", 0.0, 0.25, 0.1821], ["Ga", 0.25, 0.0, 0.1821], ["Ga", 0.0, 0.75, 0.1821], ["Ga", 0.25, 0.5, 0.1821], ["Ga", 0.5, 0.25, 0.1821], ["Ga", 0.75, 0.0, 0.1821], ["Ga", 0.5, 0.75, 0.1821], ["Ga", 0.75, 0.5, 0.1821], ["Sb", 0.125, 0.125, 0.1366], ["Sb", 0.375, 0.375, 0.1366], ["Sb", 0.125, 0.625, 0.1366], ["Sb", 0.375, 0.875, 0.1366], ["Sb", 0.625, 0.125, 0.1366], ["Sb", 0.875, 0.375, 0.1366], ["Sb", 0.625, 0.625, 0.1366], ["Sb", 0.875, 0.875, 0.1366], ["Ga", 0.9972, 0.9975, 0.0891], ["Ga", 0.2435, 0.2532, 0.0893], ["Ga", 0.9931, 0.5072, 0.0896], ["Ga", 0.2378, 0.757, 0.0898], ["Ga", 0.4924, 0.0059, 0.0906], ["Ga", 0.7446, 0.2575, 0.0911], ["Ga", 0.4929, 0.5088, 0.0927], ["Ga", 0.7384, 0.7653, 0.0921], ["Sb", 0.1159, 0.3795, 0.0423], ["Sb", 0.3566, 0.1156, 0.0425], ["Sb", 0.1035, 0.8615, 0.0393], ["Sb", 0.3757, 0.6411, 0.0469], ["Sb", 0.6232, 0.3955, 0.0473], ["Sb", 0.8646, 0.1253, 0.0469], ["Sb", 0.628, 0.9003, 0.0444], ["Sb", 0.8606, 0.6409, 0.0487], ["Ga", 0.009, 0.223, 0.0022], ["Ga", 0.201, 0.0116, 0.9945], ["Ga", 0.9411, 0.7554, 0.9883], ["Ga", 0.2927, 0.4687, 0.0115], ["Ga", 0.5224, 0.2282, 0.0174], ["Ga", 0.7203, 0.053, 0.9918], ["Ga", 0.5104, 0.7677, 0.0022], ["Ga", 0.7119, 0.5585, 0.0011], ["N", 0.5193, 0.2568, 0.7731], ["N", 0.969, 0.0334, 0.8341], ["Si", 0.878, 0.498, 0.6667], ["N", 0.4967, 0.2816, 0.9192], ["N", 0.7616, 0.9953, 0.9408], ["Si", 0.2812, 0.9834, 0.888], ["Si", 0.4962, 0.8322, 0.9079], ["Si", 0.3655, 0.1507, 0.6236], ["N", 0.4657, 0.0073, 0.7071], ["Si", 0.6845, 0.4091, 0.6209], ["N", 0.3507, 0.3608, 0.7243], ["Si", 0.7122, 0.5952, 0.5264], ["Si", 0.5561, 0.9525, 0.6769], ["Si", 0.2719, 0.4274, 0.9273], ["N", 0.0264, 0.8476, 0.7959], ["Si", 0.0338, 0.0296, 0.5508], ["N", 0.5526, 0.2707, 0.694], ["N", 0.1294, 0.3889, 0.7558], ["Si", 0.6697, 0.9245, 0.7646], ["N", 0.2838, 0.495, 0.7917], ["N", 0.7335, 0.2957, 0.9221], ["N", 0.9665, 0.4019, 0.9179], ["Si", 0.4134, 0.8969, 0.6107], ["N", 0.3738, 0.0599, 0.7811], ["Si", 0.7204, 0.7912, 0.886], ["N", 0.8142, 0.1474, 0.7927], ["N", 0.0663, 0.7632, 0.9136], ["N", 0.1139, 0.3501, 0.6027], ["N", 0.7886, 0.9118, 0.792], ["N", 0.9735, 0.2162, 0.6294], ["N", 0.4974, 0.8503, 0.6473], ["N", 0.118, 0.2203, 0.8276], ["N", 0.7308, 0.2895, 0.645], ["Si", 0.8355, 0.0228, 0.817], ["N", 0.71, 0.2247, 0.5133], ["Si", 0.4951, 0.338, 0.7329], ["Si", 0.2471, 0.0605, 0.7591], ["N", 0.3727, 0.3693, 0.4727], ["N", 0.1622, 0.5123, 0.9288], ["Si", 0.4615, 0.1703, 0.8883], ["Si", 0.1029, 0.899, 0.9117], ["Si", 0.7464, 0.0231, 0.6812], ["N", 0.4173, 0.8348, 0.7578], ["N", 0.5762, 0.4543, 0.7365], ["Si", 0.3212, 0.8286, 0.9364], ["Si", 0.1539, 0.886, 0.531], ["Si", 0.9201, 0.8678, 0.6786], ["N", 0.0153, 0.5434, 0.4956], ["Si", 0.255, 0.4518, 0.7449], ["Si", 0.4702, 0.725, 0.6701], ["N", 0.5586, 0.4312, 0.6399], ["N", 0.9981, 0.9743, 0.9311], ["Si", 0.0128, 0.2644, 0.5812], ["N", 0.7822, 0.6156, 0.4842], ["Si", 0.8849, 0.5199, 0.5044], ["N", 0.115, 0.1266, 0.9795], ["Si", 0.0556, 0.3179, 0.6479], ["N", 0.0022, 0.8057, 0.6421], ["Si", 0.1982, 0.2084, 0.8752], ["Si", 0.691, 0.7705, 0.6848], ["Si", 0.1114, 0.2562, 0.7771], ["N", 0.9558, 0.5836, 0.635], ["Si", 0.8802, 0.6601, 0.7244], ["N", 0.1424, 0.3014, 0.6856], ["N", 0.5795, 0.0985, 0.5693], ["N", 0.4074, 0.6087, 0.6483], ["Si", 0.2584, 0.3418, 0.5949], ["Si", 0.725, 0.4563, 0.7404], ["Si", 0.1908, 0.7594, 0.604], ["N", 0.8535, 0.8327, 0.8965], ["Si", 0.2992, 0.8355, 0.7267], ["N", 0.8738, 0.6966, 0.7731], ["N", 0.4842, 0.6868, 0.9037], ["N", 0.2643, 0.9742, 0.7168], ["N", 0.3428, 0.7548, 0.6896], ["N", 0.5818, 0.4812, 0.9371], ["N", 0.6271, 0.1739, 0.9835], ["Si", 0.2604, 0.2562, 0.7065], ["N", 0.8897, 0.2312, 0.867], ["N", 0.6398, 0.6853, 0.5552], ["N", 0.4699, 0.9003, 0.5628], ["N", 0.7073, 0.5091, 0.7885], ["N", 0.8352, 0.9547, 0.6513], ["Si", 0.9643, 0.5419, 0.8483], ["N", 0.3796, 0.4881, 0.9038], ["Si", 0.8798, 0.2806, 0.9158], ["Si", 0.8742, 0.9108, 0.9392], ["N", 0.2929, 0.3989, 0.5519], ["Si", 0.588, 0.9729, 0.5503], ["N", 0.3077, 0.6191, 0.8475], ["Si", 0.9212, 0.5247, 0.9413], ["N", 0.2785, 0.1983, 0.5097], ["Si", 0.041, 0.347, 0.7187], ["N", 0.4789, 0.5129, 0.5737], ["Si", 0.0949, 0.424, 0.8965], ["Si", 0.6948, 0.254, 0.6946], ["Si", 0.1299, 0.6481, 0.9371], ["Si", 0.5825, 0.6257, 0.9351], ["Si", 0.5176, 0.6165, 0.543], ["N", 0.5716, 0.0155, 0.7789], ["Si", 0.357, 0.6252, 0.8962], ["Si", 0.707, 0.4331, 0.9226], ["N", 0.1045, 0.6265, 0.7855], ["N", 0.6714, 0.7475, 0.6364], ["N", 0.8302, 0.3904, 0.4974], ["N", 0.3642, 0.0116, 0.6321], ["N", 0.1462, 0.9927, 0.7804], ["N", 0.2737, 0.1976, 0.5907], ["Si", 0.8555, 0.5941, 0.5985], ["N", 0.01, 0.6171, 0.9651], ["Si", 0.7626, 0.6088, 0.8776], ["N", 0.7611, 0.3225, 0.7332], ["Si", 0.7723, 0.1998, 0.8387], ["N", 0.7935, 0.4941, 0.9578], ["Si", 0.6217, 0.1358, 0.6146], ["Si", 0.4886, 0.1328, 0.7939], ["N", 0.3243, 0.1706, 0.6742], ["Si", 0.0054, 0.1594, 0.8533], ["Si", 0.9495, 0.7313, 0.888], ["N", 0.9369, 0.9589, 0.5795], ["N", 0.4973, 0.2902, 0.5315], ["N", 0.2125, 0.1902, 0.7491], ["Si", 0.033, 0.1106, 0.9392], ["Si", 0.4439, 0.4948, 0.6222], ["N", 0.7744, 0.1381, 0.7077], ["N", 0.6742, 0.3795, 0.5707], ["N", 0.9812, 0.6826, 0.8434], ["N", 0.3538, 0.3954, 0.9684], ["N", 0.0415, 0.9471, 0.5069], ["Si", 0.5218, 0.7364, 0.7564], ["N", 0.4469, 0.8434, 0.9581], ["N", 0.7807, 0.5042, 0.6291], ["N", 0.9671, 0.3959, 0.6788], ["N", 0.2679, 0.8311, 0.5105], ["N", 0.2683, 0.6965, 0.9321], ["Si", 0.8091, 0.9883, 0.6007], ["Si", 0.844, 0.2107, 0.7482], ["N", 0.9865, 0.9222, 0.7161], ["Si", 0.3954, 0.5488, 0.8144], ["N", 0.5707, 0.0404, 0.5026], ["N", 0.3591, 0.3824, 0.6316], ["N", 0.8498, 0.7381, 0.5869], ["Si", 0.57, 0.5146, 0.7822], ["Si", 0.6779, 0.0143, 0.8974], ["N", 0.9305, 0.1982, 0.9515], ["N", 0.2045, 0.3325, 0.8983], ["Si", 0.7781, 0.3276, 0.5394], ["Si", 0.285, 0.636, 0.6734], ["N", 0.159, 0.9399, 0.8659], ["Si", 0.3577, 0.3164, 0.5204], ["N", 0.7157, 0.4832, 0.8743], ["Si", 0.7671, 0.7663, 0.7966], ["N", 0.6304, 0.0459, 0.6527], ["N", 0.5841, 0.5176, 0.5115], ["Si", 0.1359, 0.6548, 0.7371], ["N", 0.7674, 0.12, 0.603], ["Si", 0.5858, 0.1733, 0.5267], ["Si", 0.9656, 0.822, 0.5925], ["N", 0.5746, 0.1016, 0.9083], ["N", 0.0961, 0.7951, 0.5696], ["N", 0.231, 0.5675, 0.7144], ["Si", 0.1893, 0.5621, 0.8213], ["N", 0.6191, 0.884, 0.8905], ["N", 0.4962, 0.2056, 0.6217], ["N", 0.7435, 0.0649, 0.8555], ["N", 0.4227, 0.6974, 0.5227], ["N", 0.3764, 0.8828, 0.8895], ["Si", 0.454, 0.9687, 0.7562], ["N", 0.0176, 0.6524, 0.7082], ["N", 0.3179, 0.1219, 0.885], ["N", 0.2235, 0.9328, 0.9385], ["N", 0.3166, 0.802, 0.5934], ["N", 0.0629, 0.1682, 0.5496], ["N", 0.8776, 0.3002, 0.5733], ["Si", 0.7589, 0.4354, 0.8286], ["Si", 0.6184, 0.2155, 0.9356], ["N", 0.5687, 0.7154, 0.7066], ["Si", 0.0803, 0.9526, 0.8224], ["N", 0.672, 0.9166, 0.7081], ["N", 0.698, 0.6784, 0.9143], ["Si", 0.2094, 0.141, 0.5495], ["Si", 0.4641, 0.4123, 0.9335], ["Si", 0.7097, 0.7742, 0.5892], ["N", 0.8913, 0.4534, 0.8247], ["N", 0.6891, 0.3095, 0.8299], ["N", 0.8282, 0.5463, 0.5512], ["Si", 0.3725, 0.8109, 0.5451], ["N", 0.9816, 0.2495, 0.7498], ["N", 0.641, 0.789, 0.7747], ["N", 0.7467, 0.7148, 0.8435], ["N", 0.1741, 0.7895, 0.7377], ["Si", 0.3472, 0.036, 0.6832], ["N", 0.1776, 0.0032, 0.5576], ["Si", 0.0785, 0.8939, 0.7503], ["Si", 0.4858, 0.3156, 0.6508], ["N", 0.4897, 0.1974, 0.8401], ["N", 0.8157, 0.5378, 0.7123], ["Si", 0.998, 0.7165, 0.7974], ["Si", 0.549, 0.313, 0.8194], ["Si", 0.0368, 0.6755, 0.6577], ["N", 0.0872, 0.1458, 0.8944], ["N", 0.4843, 0.6248, 0.7838], ["N", 0.8991, 0.5974, 0.896], ["N", 0.8271, 0.7613, 0.6955], ["N", 0.0967, 0.4971, 0.8529], ["Si", 0.8393, 0.2302, 0.6168], ["N", 0.1746, 0.67, 0.6417], ["N", 0.7027, 0.9117, 0.5746], ["Si", 0.5541, 0.4114, 0.5482], ["N", 0.5946, 0.6513, 0.9843], ["N", 0.4984, 0.4461, 0.8193]]}, "definitions": "The barrier for holes is the channel's valence edge less the insulator's, and that for electrons is the insulator's conduction edge less the channel's. By our own rule, the glass's valence edge passes over one filled level for every 20 anions, which in oxides usually puts it 0.2 to 0.7 eV under the highest, and with nitrogen can put it further. Its conduction edge passes over up to as many empty levels that are spread over fewer than ten atoms.", "notes_on_the_results": {"why_null": "Most of this design's stacks have no gap, so charge can cross their interfaces and pin the line-up. The mean barriers are left null, as are those of each stack with no gap."}, "run_times": ["r²SCAN and HSE06 on the channel's crystal in our DFT code (8 atoms): 64 s on 16 vCPUs (AMD EPYC).", "melt, quench and vibrations of the glass with PET-MAD, 6 runs (133 atoms): 1,193 to 2,616 s each on 4 vCPUs (AMD EPYC, Intel Xeon).", "r²SCAN relaxation of the glass in our DFT code, 4 runs (133 atoms): 79 to 290 s each on 16 vCPUs (AMD EPYC, Intel Xeon).", "levels of the glass in our DFT code, once with HSE06 and twice with dielectric-dependent PBE0, 4 runs (133 atoms): 159 to 554 s each on 16 vCPUs (AMD EPYC).", "r²SCAN relaxation of the glass in our DFT code, with no result, 2 runs: 426 to 489 s each on 16 vCPUs (AMD EPYC, Intel Xeon).", "melt and quench of the insulator on the channel with PET-MAD, 10 runs (299 atoms): 1,429 to 2,260 s each on 16 vCPUs (AMD EPYC).", "r²SCAN relaxation of the stack in our DFT code, 10 runs (299 atoms): 263 to 750 s each on 16 vCPUs (AMD EPYC, Intel Xeon)."]}